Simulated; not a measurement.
{"formula": "LaCuAgIn", "space_group": "F-43m", "property": "optical response and colour of a metal", "method": {"name": "r²SCAN", "program": "dft", "known_error": "In our tests on 21 metals, its reflectance near 633 nm missed the measured one by 4 percentage points in the median, but by 19 to 28 in copper, TiN and AuAl₂, and in an earlier test by 38 in VN."}, "notes": ["The spectrum is that of independent particles, without local fields or spin–orbit coupling. The free electrons' damping isn't calculated, but taken as 0.1 eV. The transitions between bands are smeared by 0.1 eV, and their lifetimes, which would smooth peaks and dips, are left out.", "A reflectance is a flat surface's at normal incidence, and the colour is that of its mirror reflection in daylight. They and ε are means over polarisations. The film is free-standing and has that mean ε, and the sunlight is AM1.5G. The sphere is far smaller than the wavelength, and a value for a range is a mean over photon energy. The dip is the lowest clear local minimum from 390 to 750 nm, and its place is only rough.", "r²SCAN puts the filled d bands of Cu and Ag too high, so any transitions from them begin too low, in a true metal by some tenths of an eV. r²SCAN misplaces the f levels of La, so the transitions from or to them are unreliable.", "The lowest plasmon is taken as the first energy at which ε₁ rises through zero with an ε₂ under 2, or under 5 if that zero is sharp. The strongest peak of energy loss can lie far higher. Over 8 eV ε₁ often grazes zero, so the plasmon can be many eV wide, and another zero could have counted. Its energy hasn't been tested against measurement."], "values": {"unscreened_plasma_energy_of_free_electrons_eV": 4.18, "lowest_plasmon_eV": 11.67, "interband_onset_eV": null, "reflectance_percent": {"450 nm": 37, "550 nm": 58, "633 nm": 68, "650 nm": 69}, "permittivity_at_633_nm": {"ε1": -12, "ε2": 15}, "dip_in_reflectance": {"wavelength_nm": 420, "reflectance_percent": 36}, "interband_ε2": {"0.5 eV": 41, "0.75 eV": 32, "1 eV": 29, "1.25 eV": 37, "1.5 eV": 34, "2 eV": 14, "3 eV": 8.5, "5 eV": 7.3}, "plasmonic_quality_−ε1/ε2_at_633_nm": 0.79, "colour_CIELAB": {"L*": 81, "a*": 0, "b*": 21, "C*": 21}, "sunlight_absorbed_by_an_opaque_piece_percent": 40, "daylight_through_a_10_nm_film_percent": 36, "absorption_of_a_small_sphere_in_water_um2_per_um3": {"400 to 700 nm": 24, "700 to 1350 nm": 4.2}, "mean_interband_ε2_from_800_to_2500_nm": 34}, "structure": {"cell": {"a": 7.042}, "sites": [["La", "4a", 0, 0, 0], ["Cu", "4c", 0.25, 0.25, 0.25], ["Ag", "4d", 0.75, 0.75, 0.75], ["In", "4b", 0.5, 0.5, 0.5]], "relaxed_in": "r²SCAN", "starting_structure": "a calculated one from the Open Quantum Materials Database"}, "ground_state": {"method": "r²SCAN", "program": "dft", "energy_above_hull_meV_per_atom": 85, "magnetic_order": "none"}, "notes_on_the_results": {"notes": ["The mean ε₁ first rises through zero at 0.91 eV, but with an ε₂ of 30 that is too damped to count as a plasmon. The lowest zero that is sharp, or has little loss, is the plasmon at 11.67 eV.", "Up to 8 eV, the mean ε₂ of the transitions between bands has local peaks of 41 at 0.5 eV, 38 at 1.3 eV and 12 at 3.4 eV. It is already over 1 at 0.3 eV, the lowest energy that is looked at, so no onset is given. A clear window, in which it stays under 1 just above the plasmon, is looked for only where the plasmon lies under 5 eV.", "Between 0.5 and 5 eV, a small sphere of it in water absorbs with its most prominent peak at 2.58 eV, where its cross-section for each volume is 36 μm² per μm³ and ε is −2.0 + 7.5i. By 5 eV that cross-section has risen further, to 70. The sphere's plasmon needs ε₁ near −3.5 and a small ε₂."]}, "run_times": {"this_property": ["r²SCAN single point with independent-particle optics (4 atoms, 9×9×9 k-mesh, 70 bands, k·p interpolation between the k-points): 28 s on 4 vCPUs (AMD EPYC)."]}}